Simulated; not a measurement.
{"property": "adsorption energy", "adsorbate": "Cl2", "adsorbate_name": "chlorine", "adsorbate_formula": "Cl2", "surface": "bare wurtzite ZnO(10-10)", "series": ["Adsorption of chlorinating gases on bare wurtzite ZnO(10-10), changing the gas", "Adsorption of Cl2 on the bare nonpolar faces of hexagonal semiconductors, changing the compound", "Adsorption of Cl2 on bare oxides, changing the oxide", "Adsorption of Cl2 on wurtzite ZnO(10-10), changing how the surface is ended"], "definition": "The energy of the slab with one adsorbate, less those of the relaxed clean slab and the free adsorbate, so that a negative one means binding. It has no zero-point, thermal or spin–orbit term.", "method": "Plane-wave PAW DFT, with a dipole correction and Gaussian smearing of 0.01 eV, extrapolated to none. r²SCAN+rVV10 relaxed the slabs at a cutoff of 570 eV with the Γ point. rev-vdW-DF2, RPBE-D3, HSE06-D3 and ωB97M-V are self-consistent single points on those structures, at 510 eV (570 for ωB97M-V). D3 is the dftd3 library's, with zero damping for RPBE and Becke–Johnson damping for HSE06. The free adsorbate is in a box, at Γ. The DFT code's cutoffs are the middle of a smooth edge, and its single points have its search for lower electronic states. The slab's runs have no spin, and that with the adsorbate was tested for a magnetic state.", "slab": "The slab was cut from the bulk crystal, with 4 bilayers, of which the lowest 2 are held. Its back is bare and relaxed. Its cell has 64 Zn and 64 O, and one adsorbate on one side, which is 0.75 per nm².", "search": "The learned potential PET-MAD with D3 proposed poses from 80 starts and 24 further moves, and a second search proposed other sites for a product. DFT took a few steps in 13 trials, and went on to relax 5. The search was for the whole molecule, and didn't look for its reactions, whose products may lie much lower. Starts were put in contact, so a barrier may lie between the gas and a structure here.", "known_errors": "Against 25 measured energies of small molecules on bare MgO, TiO₂ and ZnO, r²SCAN+rVV10 passed our check. It missed them by 0.12 eV on average (20% of their mean), always binding too strongly, and changes between like cases by 0.08 eV (23%). The other methods' errors in the energies were 9% in rev-vdW-DF2, 17% in RPBE-D3, 24% in HSE06-D3 and 19% in ωB97M-V. None of those adsorbates had Cl, so this case counts as unchecked. In 76 adsorptions of molecules on silicon and, less often, its oxide and nitride, mostly weak ones, the mean differences from our values corrected to CCSD(T) were 8% (0.05 eV) for r²SCAN+rVV10, 10% for rev-vdW-DF2, 12% for ωB97M-V, 15% for RPBE-D3 and 17% for HSE06-D3. In 70 random cases, two searches that were at least as thorough as this one differed by over 0.05 eV in five (by up to 1.2 eV, or about 50%), and in a sixth only one of them found a minimum with the molecule whole. So a lower structure is missed in a few per cent or more. In 25 cases, 1.3 to 2 times the area moved the energy by 0.02 eV on average (1%), and 0.19 at most. In 27 cases on nine crystalline faces, a slab half as thick again moved it by 0.01 eV on average (1%) and 0.08 at most, but on rutile TiO₂(110) the thickness moved it by up to 0.3 eV (12%).", "adsorption_energy_eV": {"r²SCAN+rVV10": -0.86, "rev-vdW-DF2": -0.78, "RPBE-D3": -0.7, "HSE06-D3": -0.71, "ωB97M-V": -0.53}, "agreement": "The 5 functionals agree on the sign. They span 0.33 eV, or 38% of r²SCAN+rVV10's value.", "lower_product_from_another_start": {"about": "So in r²SCAN+rVV10 the whole adsorbate is at best metastable. The barrier to this wasn't calculated and may be high, and other products may lie lower.", "mesh": "This state may have a partly filled band, so it and the clean slab also had single points with a Γ-centred 3×3 mesh. Those raise its energy in r²SCAN+rVV10 by 0.28 eV (16% of the first value), and give the values here.", "binding": "It is split into 2 × Cl (bonded to the surface's Zn). Within the adsorbate 1 Cl–Cl bond opened.", "energy_from_the_same_zero_eV": {"r²SCAN+rVV10": -1.52, "rev-vdW-DF2": -1.31, "RPBE-D3": -1.42, "HSE06-D3": null, "ωB97M-V": null}, "why_null": {"HSE06-D3": "It was run only on the first mesh, which is too coarse for this state.", "ωB97M-V": "This state may have a partly filled band, which a hybrid with full exchange at long range doesn't suit."}, "the_same_on_the_first_mesh_which_is_too_coarse_eV": {"r²SCAN+rVV10": -1.8, "rev-vdW-DF2": -1.57, "RPBE-D3": -1.69, "HSE06-D3": 0.06, "ωB97M-V": null}}, "log10_of_the_desorption_rate_per_s": {"about": "Only an estimate, which takes the binding energy for the barrier. Its prefactor of 1e15 per second is assumed, and could be off by two or three powers of ten. Each 0.1 eV of error in the energy is about another, and r²SCAN+rVV10 mostly binds too strongly, so the true rate is probably higher, and may lie outside the range. A reaction may come first.", "150 °C": {"r²SCAN+rVV10": 5, "range_over_the_functionals": [5, 9]}, "300 °C": {"r²SCAN+rVV10": 7, "range_over_the_functionals": [7, 10]}}, "in_r²SCAN+rVV10": {"geometry": {"about": "A bond here is a distance within 0.4 Å of the sum of two covalent radii, or 0.3 Å with H.", "binding": "1 of its Cl is bonded to 1 Zn of the surface.", "bonds_to_the_surface": {"adsorbate Cl to surface Zn (which had bonds to 3 O)": {"ang": [2.51], "bond_index_ICOBI": [0.14]}}, "height_of_its_lowest_Cl_over_the_outermost_O_ang": 1.7, "its_most_changed_bonds_free_and_adsorbed_ang": {"Cl–Cl": [[1.99, 2.116]]}, "largest_move_in_the_slab_but_for_H_ang": {"Zn": 0.27}, "shortest_distance_to_its_periodic_images_ang": 9.03}, "parts_of_the_energy_eV": {"straining_the_slab": 0.18, "straining_the_adsorbate": 0.13, "joining_the_two_in_those_shapes": -1.17}, "rVV10's_term_within_the_whole_eV": -0.19, "bader_charges_e": {"net_on_the_adsorbate's_atoms": -0.17, "at_its_closest_bonds_before_and_after": {"adsorbate Cl": [0.0, -0.01], "surface Zn (which had bonds to 3 O)": [1.25, 1.28]}}, "dipole_of_the_free_adsorbate_debye": 0.0, "shift_of_the_vacuum_level_on_adsorption_eV": 0.21, "vibrations": {"about": "Harmonic and unscaled. The slab is fixed but for atoms bonded to the adsorbate (unless 6.5 or more times as heavy as their partner), so some modes are partly the slab's. The zero-point change is with all of it fixed. The adsorbed list has only modes with over 12% of their kinetic energy on the adsorbate. Modes against the surface are rough, and those under 100 cm⁻¹ aren't listed.", "free_per_cm": [554], "adsorbed_per_cm": [385, 195, 157, 102], "change_of_zero_point_energy_on_adsorption_eV": 0.02}, "other_relaxed_structures_on_the_first_mesh": [{"binding": "1 of its Cl is bonded to 1 Zn of the surface; 1 of its Cl is bonded to 1 O and 2 Zn of the surface.", "closest_bonds": ["adsorbate Cl to surface Zn (which had bonds to 3 O), 2.45 Å", "adsorbate Cl to surface O (which had bonds to 3 Zn), 2.03 Å"], "energy_from_the_same_zero_eV": -0.8}], "structure": {"about": "In Å, from the slab's nearest atom, with z along the outward normal.", "cell_ang": [[12.903, 0.0, 0.0], [0.0, 10.392, 0.0], [0.0, 0.0, 26.0]], "adsorbate": ["Cl 0.03 2.96 3.24", "Cl 0.01 1.47 1.73"], "nearest_atoms_of_the_slab": ["O 0.00 0.00 0.00", "Zn 0.00 3.22 -0.07", "Zn 1.67 0.58 -0.85", "Zn -1.67 0.58 -0.85", "O 1.62 2.53 -0.94", "O -1.61 2.53 -0.94", "O 0.00 5.08 0.03", "Zn 0.00 -1.85 -0.28", "O 3.22 -0.08 0.03", "O -3.22 -0.08 0.03"]}}, "orbital_levels_from_the_vacuum_eV": {"about": "A thin slab's edges differ from a thick crystal's, and may be those of either face. An empty level within 1.2 eV of the vacuum is left out.", "r²SCAN+rVV10": {"clean_slab_over_the_whole_zone": {"highest_filled": -5.9, "lowest_empty": -4.64}, "free_adsorbate": {"highest_filled": -7.58, "lowest_empty": -4.12}, "with_the_adsorbate_on_the_mesh": {"highest_filled": -6.11, "lowest_empty": -4.85, "shares_of_those_on_the_adsorbate": [0.0, 0.03]}}, "HSE06": {"clean_slab_over_the_whole_zone": {"highest_filled": -6.7, "lowest_empty": -4.16}, "free_adsorbate": {"highest_filled": -8.32, "lowest_empty": -3.57}, "with_the_adsorbate_on_the_mesh": {"highest_filled": -6.88, "lowest_empty": -4.33, "shares_of_those_on_the_adsorbate": [0.0, 0.04]}}}, "runs_below": "They are those on the slab with its adsorbate, and any that ran out of memory. The references' had like inputs, and are left out with their warnings. The first steps were stopped after six on purpose, which the DFT code can call a failure.", "run_times": ["search for poses with the learned potential PET-MAD-S 1.6.0 and D3 (130 atoms): 829 s on 16 vCPUs (AMD EPYC).", "r²SCAN+rVV10 first steps from several poses in the DFT code, 4 runs (130 atoms): 171 to 551 s each on 8 vCPUs (AMD EPYC, Intel Xeon).", "r²SCAN+rVV10 relaxation, 4 runs (130 atoms): 141 to 276 s each on 8 vCPUs (AMD EPYC, Intel Xeon).", "relaxations with a learned potential, and not DFT (130 atoms): 24 s on one shared H100.", "r²SCAN+rVV10 forces at displaced structures, for vibrations, in the DFT code (130 atoms): 521 s on 8 vCPUs (AMD EPYC).", "r²SCAN+rVV10 single point, 3 runs (130 atoms): 254 to 653 s each on 8 vCPUs (AMD EPYC, Intel Xeon).", "rev-vdW-DF2 and RPBE single points, 2 runs (130 atoms): 36 to 40 s each on 8 vCPUs (AMD EPYC).", "HSE06 single point, 2 runs (130 atoms): 700 to 819 s each on 8 vCPUs (AMD EPYC, Intel Xeon).", "ωB97M-V single point, 2 runs (130 atoms): 1,575 to 4,357 s each on 8 vCPUs (Intel Xeon).", "r²SCAN+rVV10 single point (130 atoms): 130 s on 16 vCPUs (AMD EPYC).", "rev-vdW-DF2 single point (130 atoms): 104 s on 16 vCPUs (Intel Xeon).", "RPBE single point (130 atoms): 58 s on 16 vCPUs (AMD EPYC)."]}